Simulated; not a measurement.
{"formula": "Ca2Bi2O5", "space_group": "P-1", "property": "band gap under pressure", "method": {"name": "r²SCAN, from cells of slightly less and more volume with the shape and atoms relaxed, at 0 K", "program": "dft", "known_error": "In our tests of r²SCAN on nine mostly stiff crystals without moments, the gap's dE/d ln V was on average 1.0 eV from the measured one and its dE/dP 7 meV per GPa, though a soft crystal's error per GPa can be many times that."}, "notes": ["The slopes leave out spin–orbit coupling, which can change them."], "caution": "The crystal's structure or ground state is in some doubt; see the notes after the results.", "structure": {"cell": {"a": 10.112, "b": 10.165, "c": 10.524, "alpha": 107.45, "beta": 116.87, "gamma": 93.32}, "sites": [["Ca", "2i", 0.0232, 0.4407, 0.3368], ["Ca", "2i", 0.071, 0.6709, 0.161], ["Ca", "2i", 0.1552, 0.9101, 0.9771], ["Ca", "2i", 0.2992, 0.2841, 0.1855], ["Ca", "2i", 0.3947, 0.653, 0.4848], ["Ca", "2i", 0.3993, 0.8426, 0.8538], ["Bi", "2i", 0.0727, 0.8116, 0.5341], ["Bi", "2i", 0.189, 0.0734, 0.3326], ["Bi", "2i", 0.2507, 0.1655, 0.8215], ["Bi", "2i", 0.2926, 0.5572, 0.0138], ["Bi", "2i", 0.3484, 0.4248, 0.6478], ["Bi", "2i", 0.4793, 0.9305, 0.3051], ["O", "2i", 0.0248, 0.0636, 0.7223], ["O", "2i", 0.0722, 0.5858, 0.9231], ["O", "2i", 0.1029, 0.1203, 0.1382], ["O", "2i", 0.12, 0.4239, 0.5786], ["O", "2i", 0.1362, 0.769, 0.7366], ["O", "2i", 0.152, 0.6708, 0.4081], ["O", "2i", 0.1949, 0.3403, 0.9668], ["O", "2i", 0.2228, 0.8829, 0.22], ["O", "2i", 0.3015, 0.959, 0.6773], ["O", "2i", 0.3254, 0.4049, 0.4339], ["O", "2i", 0.3315, 0.0897, 0.9968], ["O", "2i", 0.3251, 0.606, 0.232], ["O", "2i", 0.3991, 0.8324, 0.0724], ["O", "2i", 0.4286, 0.1331, 0.3409], ["O", "2i", 0.441, 0.638, 0.7257]], "relaxed_in": "r²SCAN", "starting_structure": "a calculated one from the Materials Project"}, "values": {"gap_slope_with_pressure_meV_per_GPa": -54.9, "gap_slope_with_log_volume_eV": 2.45, "least_direct_gap_slope_with_log_volume_eV": 1.99, "hydrostatic_bulk_modulus_GPa": 44.7}, "ground_state": {"method": "r²SCAN", "program": "dft", "energy_above_hull_meV_per_atom": 7, "band_gap_eV": 3.09, "band_gap_with_spin_orbit_eV": 3.02, "magnetic_order": "none"}, "notes_on_the_results": {"notes": ["With 2% less and more volume (steps of 0.02 in ln V), and the shape and atoms relaxed, the pressure changes by +0.99 and −0.80 GPa, which is a bulk modulus of 44.7 GPa. Each 1% of volume changes a by 0.25%, b by 0.57% and c by 0.26%, and the angles too.", "The r²SCAN gap changes by −48 meV when squeezed and by +50 meV when stretched, so dE/d ln V is 2.45 eV and dE/dP is −54.9 meV per GPa.", "The least direct gap changes by −41 meV when squeezed and by +38 meV when stretched, so its dE/d ln V is 1.99 eV and its dE/dP is −44.6 meV per GPa.", "The remaining notes are on the crystal's structure and ground state.", "Learned potentials relaxed some other structures of this formula and put them higher, and DFT didn't calculate them, so one may still be lower.", "Without spin–orbit coupling, a wide gap in r²SCAN of an oxide of Bi is typically within about 10% of the measured edge of absorption."]}, "run_times": {"this_property": ["r²SCAN relaxation in a fixed cell, 11 runs (54 atoms, 48 k-points): from 1.7 min (4 steps) to 3.4 min (7 steps) on 16 vCPUs (AMD EPYC), summing to 30 min.", "r²SCAN single point with band energies, 3 runs (54 atoms, 18 k-points, bands at 74 k-points): 72 to 83 s each on 16 vCPUs (AMD EPYC), summing to 3.9 min.", "Together these used 9.1 vCPU-hours."]}}